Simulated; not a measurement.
{"formula": "Mo5O14", "space_group": "P-1", "property": "electric field gradients and quadrupole couplings", "method": {"name": "r²SCAN+U (U = 2.7 eV on Mo)", "program": "dft", "known_error": "In our tests on 74 crystals, none a known magnet or with a U, 83 quadrupole couplings lay typically 10% from the measured ones, but small ones can be far off, and in four salts with nearly degenerate d orbitals Fe's Mössbauer splittings were mostly 1.6 to 3 times too large."}, "notes": ["The gradients are for atoms at rest. Vzz is the tensor's principal value of largest size. A coupling is the size of eQVzz/h, for the isotope's tabulated quadrupole moment Q (Stone, IAEA, INDC(NDS)-0833, 2021). A site's number counts its element's sites in the structure's order.", "The gradients are those of the magnetic state, whose order, uneven filling of the orbitals or slight distortion can give a site a gradient or an asymmetry that the structure's symmetry forbids. Where it makes a site's atoms differ, the largest is given. An NQR line leaves out the hyperfine field of that order, which would split it.", "The remaining notes are on the crystal's structure and ground state.", "The gap in r²SCAN+U may be too narrow, but a U on Mo or W can also open a gap in a crystal that is really a metal.", "r²SCAN+U can choose the wrong magnetic order, or give one to a crystal that really has none.", "With a U, an order of the d orbitals can distort a crystal far more than it really does."], "caution": "Some of these results are doubtful; see the notes after them.", "values": {"sites": {"Mo1": {"Vzz_1e21_V_per_m2": -2.64, "asymmetry": 0.54, "isotope": "95Mo", "quadrupole_coupling_size_MHz": 1.4, "highest_NQR_line_MHz": 0.4}, "Mo2": {"Vzz_1e21_V_per_m2": 6.1, "asymmetry": 0.35, "isotope": "95Mo", "quadrupole_coupling_size_MHz": 3.25, "highest_NQR_line_MHz": 0.952}, "Mo3": {"Vzz_1e21_V_per_m2": -5.4, "asymmetry": 0.9, "isotope": "95Mo", "quadrupole_coupling_size_MHz": 2.87, "highest_NQR_line_MHz": 0.771}, "Mo4": {"Vzz_1e21_V_per_m2": 6.77, "asymmetry": 0.32, "isotope": "95Mo", "quadrupole_coupling_size_MHz": 3.6, "highest_NQR_line_MHz": 1.06}, "Mo5": {"Vzz_1e21_V_per_m2": 7.24, "asymmetry": 0.34, "isotope": "95Mo", "quadrupole_coupling_size_MHz": 3.85, "highest_NQR_line_MHz": 1.13}, "Mo6": {"Vzz_1e21_V_per_m2": 6.48, "asymmetry": 0.32, "isotope": "95Mo", "quadrupole_coupling_size_MHz": 3.45, "highest_NQR_line_MHz": 1.01}, "Mo7": {"Vzz_1e21_V_per_m2": 4.59, "asymmetry": 0.39, "isotope": "95Mo", "quadrupole_coupling_size_MHz": 2.44, "highest_NQR_line_MHz": 0.712}, "Mo8": {"Vzz_1e21_V_per_m2": -7.29, "asymmetry": 0.05, "isotope": "95Mo", "quadrupole_coupling_size_MHz": 3.88, "highest_NQR_line_MHz": 1.16}, "Mo9": {"Vzz_1e21_V_per_m2": 6.18, "asymmetry": 0.08, "isotope": "95Mo", "quadrupole_coupling_size_MHz": 3.29, "highest_NQR_line_MHz": 0.986}, "Mo10": {"Vzz_1e21_V_per_m2": -2.64, "asymmetry": 0.5, "isotope": "95Mo", "quadrupole_coupling_size_MHz": 1.4, "highest_NQR_line_MHz": 0.403}, "O1": {"Vzz_1e21_V_per_m2": 2.46, "asymmetry": 0.6, "Vzz_axis": "at 22° to its shortest bond (to Mo)", "isotope": "17O", "quadrupole_coupling_size_MHz": 1.52, "highest_NQR_line_MHz": 0.431}, "O2": {"Vzz_1e21_V_per_m2": 3.39, "asymmetry": 0.42, "Vzz_axis": "at 21° to its shortest bond (to Mo)", "isotope": "17O", "quadrupole_coupling_size_MHz": 2.1, "highest_NQR_line_MHz": 0.609}, "O3": {"Vzz_1e21_V_per_m2": 3.01, "asymmetry": 0.6, "Vzz_axis": "towards a neighbouring Mo", "isotope": "17O", "quadrupole_coupling_size_MHz": 1.86, "highest_NQR_line_MHz": 0.527}, "O4": {"Vzz_1e21_V_per_m2": 2.38, "asymmetry": 0.69, "Vzz_axis": "at 16° to its shortest bond (to Mo)", "isotope": "17O", "quadrupole_coupling_size_MHz": 1.47, "highest_NQR_line_MHz": 0.41}, "O5": {"Vzz_1e21_V_per_m2": 3.33, "asymmetry": 0.33, "Vzz_axis": "at 19° to its shortest bond (to Mo)", "isotope": "17O", "quadrupole_coupling_size_MHz": 2.06, "highest_NQR_line_MHz": 0.607}, "O6": {"Vzz_1e21_V_per_m2": -2.23, "asymmetry": 0.21, "Vzz_axis": "at 82° to its shortest bond (to Mo)", "isotope": "17O", "quadrupole_coupling_size_MHz": 1.38, "highest_NQR_line_MHz": 0.412}, "O7": {"Vzz_1e21_V_per_m2": 2.73, "asymmetry": 0.52, "Vzz_axis": "at 15° to its shortest bond (to Mo)", "isotope": "17O", "quadrupole_coupling_size_MHz": 1.69, "highest_NQR_line_MHz": 0.485}, "O8": {"Vzz_1e21_V_per_m2": 3.99, "asymmetry": 0.14, "Vzz_axis": "towards a neighbouring Mo", "isotope": "17O", "quadrupole_coupling_size_MHz": 2.47, "highest_NQR_line_MHz": 0.737}, "O9": {"Vzz_1e21_V_per_m2": 4.17, "asymmetry": 0.26, "Vzz_axis": "at 14° to its shortest bond (to Mo)", "isotope": "17O", "quadrupole_coupling_size_MHz": 2.58, "highest_NQR_line_MHz": 0.764}, "O10": {"Vzz_1e21_V_per_m2": 3.93, "asymmetry": 0.25, "Vzz_axis": "at 17° to its shortest bond (to Mo)", "isotope": "17O", "quadrupole_coupling_size_MHz": 2.43, "highest_NQR_line_MHz": 0.721}, "O11": {"Vzz_1e21_V_per_m2": 3.02, "asymmetry": 0.33, "Vzz_axis": "at 19° to its shortest bond (to Mo)", "isotope": "17O", "quadrupole_coupling_size_MHz": 1.87, "highest_NQR_line_MHz": 0.549}, "O12": {"Vzz_1e21_V_per_m2": 4.44, "asymmetry": 0.09, "Vzz_axis": "towards a neighbouring Mo", "isotope": "17O", "quadrupole_coupling_size_MHz": 2.75, "highest_NQR_line_MHz": 0.823}, "O13": {"Vzz_1e21_V_per_m2": 3.0, "asymmetry": 0.54, "Vzz_axis": "at 21° to its shortest bond (to Mo)", "isotope": "17O", "quadrupole_coupling_size_MHz": 1.86, "highest_NQR_line_MHz": 0.531}, "O14": {"Vzz_1e21_V_per_m2": 4.41, "asymmetry": 0.28, "Vzz_axis": "at 23° to its shortest bond (to Mo)", "isotope": "17O", "quadrupole_coupling_size_MHz": 2.73, "highest_NQR_line_MHz": 0.806}, "O15": {"Vzz_1e21_V_per_m2": 4.38, "asymmetry": 0.27, "Vzz_axis": "at 23° to its shortest bond (to Mo)", "isotope": "17O", "quadrupole_coupling_size_MHz": 2.71, "highest_NQR_line_MHz": 0.803}, "O16": {"Vzz_1e21_V_per_m2": 4.52, "asymmetry": 0.12, "Vzz_axis": "towards a neighbouring Mo", "isotope": "17O", "quadrupole_coupling_size_MHz": 2.8, "highest_NQR_line_MHz": 0.838}, "O17": {"Vzz_1e21_V_per_m2": 3.9, "asymmetry": 0.27, "Vzz_axis": "at 16° to its shortest bond (to Mo)", "isotope": "17O", "quadrupole_coupling_size_MHz": 2.41, "highest_NQR_line_MHz": 0.713}, "O18": {"Vzz_1e21_V_per_m2": 3.8, "asymmetry": 0.33, "Vzz_axis": "towards a neighbouring Mo", "isotope": "17O", "quadrupole_coupling_size_MHz": 2.35, "highest_NQR_line_MHz": 0.692}, "O19": {"Vzz_1e21_V_per_m2": 3.61, "asymmetry": 0.5, "Vzz_axis": "at 15° to its shortest bond (to Mo)", "isotope": "17O", "quadrupole_coupling_size_MHz": 2.23, "highest_NQR_line_MHz": 0.642}, "O20": {"Vzz_1e21_V_per_m2": 4.17, "asymmetry": 0.25, "Vzz_axis": "at 14° to its shortest bond (to Mo)", "isotope": "17O", "quadrupole_coupling_size_MHz": 2.58, "highest_NQR_line_MHz": 0.764}, "O21": {"Vzz_1e21_V_per_m2": 2.75, "asymmetry": 0.62, "Vzz_axis": "at 13° to its shortest bond (to Mo)", "isotope": "17O", "quadrupole_coupling_size_MHz": 1.7, "highest_NQR_line_MHz": 0.48}, "O22": {"Vzz_1e21_V_per_m2": 4.02, "asymmetry": 0.14, "Vzz_axis": "towards a neighbouring Mo", "isotope": "17O", "quadrupole_coupling_size_MHz": 2.49, "highest_NQR_line_MHz": 0.744}, "O23": {"Vzz_1e21_V_per_m2": 3.5, "asymmetry": 0.35, "Vzz_axis": "at 21° to its shortest bond (to Mo)", "isotope": "17O", "quadrupole_coupling_size_MHz": 2.17, "highest_NQR_line_MHz": 0.636}, "O24": {"Vzz_1e21_V_per_m2": 3.52, "asymmetry": 0.26, "Vzz_axis": "towards a neighbouring Mo", "isotope": "17O", "quadrupole_coupling_size_MHz": 2.18, "highest_NQR_line_MHz": 0.645}, "O25": {"Vzz_1e21_V_per_m2": 2.86, "asymmetry": 0.58, "Vzz_axis": "at 13° to its shortest bond (to Mo)", "isotope": "17O", "quadrupole_coupling_size_MHz": 1.77, "highest_NQR_line_MHz": 0.503}, "O26": {"Vzz_1e21_V_per_m2": 2.41, "asymmetry": 0.6, "Vzz_axis": "at 17° to its shortest bond (to Mo)", "isotope": "17O", "quadrupole_coupling_size_MHz": 1.49, "highest_NQR_line_MHz": 0.422}, "O27": {"Vzz_1e21_V_per_m2": 3.04, "asymmetry": 0.47, "Vzz_axis": "at 16° to its shortest bond (to Mo)", "isotope": "17O", "quadrupole_coupling_size_MHz": 1.88, "highest_NQR_line_MHz": 0.543}, "O28": {"Vzz_1e21_V_per_m2": 3.36, "asymmetry": 0.42, "Vzz_axis": "at 21° to its shortest bond (to Mo)", "isotope": "17O", "quadrupole_coupling_size_MHz": 2.08, "highest_NQR_line_MHz": 0.604}}}, "structure": {"cell": {"a": 5.479, "b": 6.744, "c": 30.921, "alpha": 91.07, "beta": 90.09, "gamma": 90.07}, "sites": [["Mo", "2i", 0.2261, 0.1998, 0.0349], ["Mo", "2i", 0.2318, 0.5462, 0.1306], ["Mo", "2i", 0.2403, 0.9087, 0.2255], ["Mo", "2i", 0.2423, 0.6273, 0.4179], ["Mo", "2i", 0.2471, 0.2774, 0.3188], ["Mo", "2i", 0.2572, 0.1258, 0.9178], ["Mo", "2i", 0.2592, 0.7723, 0.8194], ["Mo", "2i", 0.2618, 0.3958, 0.7278], ["Mo", "2i", 0.266, 0.0445, 0.6309], ["Mo", "2i", 0.2744, 0.6991, 0.5349], ["O", "2i", 0.0039, 0.0964, 0.197], ["O", "2i", 0.0136, 0.7495, 0.0951], ["O", "2i", 0.0171, 0.7888, 0.3996], ["O", "2i", 0.0199, 0.4349, 0.2986], ["O", "2i", 0.0355, 0.5873, 0.8566], ["O", "2i", 0.037, 0.2413, 0.7507], ["O", "2i", 0.0399, 0.8828, 0.6489], ["O", "2i", 0.0418, 0.5357, 0.5493], ["O", "2i", 0.0566, 0.9178, 0.9564], ["O", "2i", 0.2338, 0.4404, 0.3773], ["O", "2i", 0.2365, 0.7249, 0.1729], ["O", "2i", 0.2422, 0.4155, 0.0679], ["O", "2i", 0.2428, 0.0913, 0.2777], ["O", "2i", 0.2436, 0.765, 0.4798], ["O", "2i", 0.2573, 0.2647, 0.9797], ["O", "2i", 0.2578, 0.9143, 0.5681], ["O", "2i", 0.2617, 0.9397, 0.877], ["O", "2i", 0.2653, 0.5851, 0.7773], ["O", "2i", 0.2678, 0.2241, 0.6733], ["O", "2i", 0.443, 0.4181, 0.4563], ["O", "2i", 0.4582, 0.3821, 0.1486], ["O", "2i", 0.459, 0.0373, 0.0496], ["O", "2i", 0.4651, 0.0878, 0.3571], ["O", "2i", 0.4658, 0.7285, 0.2532], ["O", "2i", 0.4818, 0.2875, 0.8996], ["O", "2i", 0.4831, 0.9348, 0.799], ["O", "2i", 0.4839, 0.5932, 0.6955], ["O", "2i", 0.4869, 0.2488, 0.5951]], "relaxed_in": "r²SCAN+U (U = 2.7 eV on Mo)", "starting_structure": "a calculated one from the Materials Project"}, "ground_state": {"method": "r²SCAN+U", "program": "dft", "energy_above_hull_meV_per_atom": 6, "magnetic_order": "antiferromagnetic"}, "notes_on_the_results": {"notes": ["By Löwdin's projections, O12's p orbital along the axis of Vzz holds 1.52 electrons, and the two across it 1.66 each on average; O14's p orbital along the axis of Vzz holds 1.54 electrons, and the two across it 1.66 each on average; O16's p orbital along the axis of Vzz holds 1.52 electrons, and the two across it 1.66 each on average. These counts move charge from anions to cations, so they compare only between sites with like neighbours, and to about 0.03 electron. In our tests an imbalance of under 0.2 electron followed the gradient poorly.", "Where the asymmetry is near 1, Vzz's sign and axis say little.", "The remaining notes are on the crystal's structure and ground state.", "The crystal's relaxation began in space group P2_1/c with 76 atoms in the primitive cell, and didn't keep that symmetry.", "The electrons with a U may settle in several states, and this is the lowest that a search found in this cell."]}, "run_times": {"this_property": ["r²SCAN+U single point with electric field gradients (152 atoms, 24 k-points, spin-polarised): 21 min on 32 vCPUs (Intel Xeon).", "r²SCAN+U single point (152 atoms, 24 k-points, spin-polarised): 16 min on 32 vCPUs (Intel Xeon).", "Together these used 20 vCPU-hours."]}}